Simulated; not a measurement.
{"formula": "Cs3Al2Sb3", "space_group": "P2_1/m", "property": "point defect", "of": {"defect": "Sn on Sb's site", "site": ["Sb", "2e", 0.3171, 0.25, 0.4629]}, "method": {"name": "HSE06 supercell at one k-point, with the atoms held where r²SCAN+rVV10 left them after a search in PBEsol, and corrected for its size", "program": "VASP 6.6.1, with our DFT code for the band gap and the permittivities, and pydefect 0.10.1 for the correction", "known_error": "Only two deep acceptors' levels were checked, which were 0.06 and 0.13 eV deeper than measured; it binds localised holes less deeply than our study in r²SCAN, by up to 2 eV in the widest gaps."}, "notes": ["Only the nearest neighbours are listed, so longer bonds may be left out.", "The remaining notes are on the crystal's structure and ground state.", "Without spin–orbit coupling, a narrow gap in r²SCAN+rVV10 of a compound of Sb, Te, Hg or Tl can be too wide as well as too narrow."], "values": {"host_band_gap_eV": 1.26, "stable_charges": [1, -1], "further_charges_may_be_stable": true, "transition_levels": [{"charges": "+1/-1", "above_valence_band_eV": 0.5, "below_conduction_band_eV": 0.76}]}, "structure": {"cell": {"a": 8.562, "b": 6.374, "c": 11.609, "beta": 109.52}, "sites": [["Cs", "2e", 0.0352, 0.25, 0.1455], ["Cs", "2e", 0.3499, 0.25, 0.9416], ["Cs", "2e", 0.9632, 0.25, 0.5973], ["Al", "4f", 0.4886, 0.4992, 0.3476], ["Sb", "2e", 0.3171, 0.25, 0.4629], ["Sb", "2e", 0.6812, 0.25, 0.2682], ["Sb", "2e", 0.718, 0.25, 0.8219]], "relaxed_in": "r²SCAN+rVV10", "starting_structure": "a guess, made by putting other elements into another crystal's structure, and relaxing or resizing it with learned potentials"}, "ground_state": {"method": "r²SCAN+rVV10", "program": "our DFT code", "energy_above_hull_meV_per_atom": 0, "magnetic_order": "none"}, "notes_on_the_results": {"notes": ["Charges from +1 to −1 were calculated, in a supercell of 48 atoms whose images lie 10.7 Å apart. There, at one mean-value k-point, away from Γ, VASP relaxed ten defect structures with PBEsol, and then, with r²SCAN+rVV10, the best at each charge that the defect held. A relaxation stops, often at its first step in the second functional, once it is predicted to gain under 4 meV more in the first or 8 meV in the second, and that gain is counted. One that runs out of steps may have up to 50 meV left. The size correction (after Kumagai and Oba) uses a static permittivity of 9.7 to 15.3 by axis. Of three sites it is on the one that is lowest at a charge of −1, by 0.25 and 0.29 eV in PBEsol. Its other charges were started only there, and on another site its levels may differ.", "VASP then ran HSE06 on four of the defect's structures and on the perfect cell, with the atoms held. Those are the states that were stable in r²SCAN or might become so, and the hybrid hasn't tested any other charge. The valence-band top is the perfect cell's highest level, moved by r²SCAN's step from its k-point to the true top, and the gap of 1.3 eV is HSE06's by our DFT code. These values leave out spin–orbit coupling, which narrows the ground state's gap by 0.02 eV.", "As the Fermi level rises through the gap, the defect's charge goes from +1 to −1. (+1/−1) lies 0.50 eV above the valence-band top and 0.76 eV below the conduction-band bottom. It takes more than one electron at once, but there the charge 0 lies 0.01 eV higher, so near that a negative U isn't shown.", "Counting from the valence-band top, the study from r²SCAN+rVV10's energies, in the same gap, has (+1/0) at 0.36 eV; (0/−1) at 0.50 eV. That study's energy at a charge of 0 isn't plain r²SCAN's, whose self-interaction tends to spread a carrier. The trapped hole's energy is taken from its orbital, as calculated in the same structure without that carrier.", "At a charge of −1, it has 4 Al at 2.77 Å and 4 Cs at 3.61 to 3.82 Å, where Sb had 4 Al at 2.78 Å and 4 Cs at 3.67 to 3.91 Å. At a charge of +1, it has 4 Al at 2.77 to 2.86 Å, 1 Sb at 3.24 Å and 3 Cs at 3.80 to 3.98 Å, where Sb had 4 Al at 2.78 Å and 3 Cs at 3.67 to 3.91 Å, and lies 0.5 Å off the site.", "With self-interaction taken out, the study in r²SCAN traps a hole 0.50 eV from the valence-band top, at a charge of 0. Methods can differ by half an eV or more on such a carrier, even on one structure."]}, "run_times": {"this_property": ["Our DFT code, r²SCAN single point (16 atoms, 18 k-points): 5 s on 4 vCPUs (AMD EPYC).", "Our DFT code, r²SCAN single point (16 atoms, 72 k-points): 6 s on 16 vCPUs (AMD EPYC).", "Our DFT code, r²SCAN single point with band energies, 2 runs (16 atoms, 18 k-points): 6 s (bands at 27 k-points) and 8 s (bands at 56 k-points) on 16 vCPUs (AMD EPYC).", "Our DFT code, r²SCAN single point with band energies (16 atoms, 36 k-points, bands at 4 k-points): 10 s on 4 vCPUs (AMD EPYC).", "Our DFT code, HSE06 single point with band energies (16 atoms, 24 k-points, bands at 4 k-points): 1.8 min on 32 vCPUs (AMD EPYC).", "Our DFT code, r²SCAN DFPT Γ-point phonons, permittivity and Born charges with their ground state (16 atoms, 36 k-points, further k-points of its own for the field's response): 71 s on 16 vCPUs (AMD EPYC).", "pydefect, finite-size charge corrections, 19 runs: 1 to 3 s each on 4 vCPUs (AMD EPYC), summing to 38 s.", "Its runs, timed or not, include those on the perfect crystal, and the semilocal search for the defect's structures."]}}